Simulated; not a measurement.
{"material": "amorphous Al₅₄K₂₅Si₁₆Sr₅ oxide", "nominal_atomic_percent": {"Al": 23.43, "K": 10.85, "O": 56.62, "Si": 6.94, "Sr": 2.17}, "how_its_cells_were_made": "The learned potential PET-MAD-S 1.6 cooled 6 melts of about 99 atoms (starting temperature 3200 to 3900 K) at 70 to 86 K/ps, with its pressure corrected to DFT's, to 45% of their starting temperature, and then to 300 K in a few ps. VASP, in r²SCAN+rVV10 without spin, then relaxed each glass's atoms and volume at 0 K. Springs kept the hot anions from pairing. So fast a quench leaves more disorder than a real glass has, and the composition may really crystallise or unmix.", "cell": "Number 1 of 6. One cell's values scatter about the glass's.", "atoms_in_the_cell": {"Al": 23, "K": 11, "O": 56, "Si": 7, "Sr": 2}, "structure": {"method": "A learned potential's quench, last relaxed in r²SCAN+rVV10 by our DFT code.", "cubic_cell_side_angstrom": 11.397, "positions_angstrom": {"Al": [[0.61, 9.12, 3.4], [10.04, 0.47, 7.63], [9.97, 1.25, 0.68], [6.35, 7.73, 5.26], [5.99, 2.73, 10.83], [2.23, 2.44, 4.41], [3.98, 8.83, 3.43], [10.6, 10.55, 10.23], [3.23, 0.91, 9.53], [8.49, 1.78, 9.47], [1.41, 1.86, 7.28], [9.41, 2.74, 3.28], [10.66, 6.4, 6.97], [2.56, 5.13, 0.48], [11.28, 9.68, 7.26], [9.04, 8.08, 3.58], [7.49, 5.44, 3.41], [8.63, 4.9, 8.85], [2.17, 9.63, 9.09], [7.05, 2.33, 2.26], [0.45, 3.48, 1.88], [3.18, 6.35, 8.97], [11.3, 0.49, 4.8]], "K": [[3.64, 11.0, 6.14], [4.98, 3.8, 7.53], [5.56, 10.27, 0.04], [8.04, 11.03, 4.21], [4.35, 4.2, 3.14], [1.85, 10.7, 1.15], [8.3, 8.5, 8.83], [0.32, 7.35, 10.5], [2.41, 7.88, 6.2], [9.88, 3.36, 6.42], [8.7, 4.97, 0.65]], "O": [[2.1, 1.44, 10.86], [3.56, 10.63, 9.55], [1.51, 2.59, 2.88], [0.61, 5.71, 5.99], [9.73, 9.2, 11.07], [2.25, 8.47, 3.56], [0.59, 10.81, 3.68], [4.88, 8.29, 2.0], [10.71, 8.22, 4.21], [6.18, 3.14, 1.09], [10.95, 8.02, 7.34], [2.51, 7.94, 9.03], [6.08, 1.09, 3.02], [2.91, 5.59, 7.36], [9.03, 3.44, 9.71], [6.79, 5.81, 5.0], [7.78, 3.61, 3.38], [6.13, 5.92, 2.44], [0.97, 5.06, 1.25], [10.61, 11.09, 1.08], [3.17, 3.53, 0.83], [5.9, 4.27, 10.04], [9.69, 0.77, 10.39], [2.98, 1.56, 7.95], [7.01, 1.48, 10.27], [9.97, 1.59, 4.43], [10.24, 5.49, 8.44], [1.17, 3.6, 7.43], [1.56, 10.06, 7.45], [4.94, 6.38, 9.0], [3.7, 6.08, 1.36], [2.33, 5.36, 10.17], [10.52, 3.97, 2.94], [10.15, 10.34, 8.52], [4.21, 10.59, 3.38], [1.26, 1.47, 5.55], [2.52, 4.0, 5.21], [7.67, 6.1, 9.72], [0.09, 8.7, 1.7], [6.99, 7.32, 6.89], [8.9, 6.39, 3.0], [3.81, 1.69, 4.2], [0.86, 10.05, 10.19], [4.76, 8.25, 4.92], [7.64, 4.68, 7.38], [9.27, 6.08, 5.93], [11.03, 2.6, 0.62], [5.88, 6.77, 0.0], [7.66, 8.53, 4.51], [4.44, 1.88, 10.55], [8.72, 1.76, 1.89], [3.84, 1.04, 1.56], [8.96, 9.29, 2.27], [10.59, 10.98, 6.16], [8.58, 1.33, 7.78], [11.36, 1.47, 8.14]], "Si": [[1.83, 4.74, 6.51], [4.48, 0.74, 3.06], [7.72, 5.96, 6.39], [3.31, 2.04, 0.38], [10.15, 9.51, 1.22], [5.15, 6.78, 1.46], [6.07, 5.88, 10.03]], "Sr": [[0.09, 6.08, 3.47], [0.25, 3.47, 9.78]]}}, "density": {"method": "The volume that VASP's r²SCAN+rVV10 gave after the learned potential's quench.", "known_error": "It was 4% from the measured density (root mean square) in 45 oxide glasses and dense films.", "g_per_cm3": 2.6}, "thermal_conductivity": {"method": "Calculated by the harmonic theory of Allen and Feldman, in r²SCAN+rVV10 without spin, by our plane-wave PAW DFT code. That relaxed the cell's atoms again at its volume, to 0.003 eV/Å, and found its force constants by perturbation theory, at 500 eV and Γ. They were interpolated to 4×4×4 wavevectors, with the long-ranged forces of the Born charges. A mode's diffusivity sums its couplings to the others by the heat flux, and we gave that sum's delta function a Gaussian's standard deviation of 1.3 meV, which is four spacings of the lower half of the modes. The modes have Bose–Einstein statistics, and the structure is frozen at every temperature. Anharmonicity, the long free paths of sound waves, any electrons' heat and a film's interfaces are left out.", "known_error": "It usually reads low, and it failed its check on films. For about 55 bulk oxide glasses at room temperature, it gave a median 0.8 of the measured value, and 0.65 to 1.1 for eight in ten. About a quarter of those were measured as diffusivities, which we multiplied by our own heat capacities. For 19 oxide and nitride films the median was 0.8 too, but that range was 0.5 to 1.6, and it predicted the changes between one laboratory's films no better than assuming none. In–Zn and In–Ga–Zn oxides read 0.45 to 0.75, and no oxide of Hf or Zr could be checked. Other temperatures are nearly unchecked, and the cold values can be much lower still, as Si₃N₄'s was at 100 K.", "at_300_k_w_per_m_k": 0.844, "along_x_y_and_z_at_300_k_w_per_m_k": [0.801, 0.909, 0.821], "by_temperature_w_per_m_k": {"100 K": 0.43, "150 K": 0.595, "200 K": 0.707, "250 K": 0.786, "300 K": 0.844, "400 K": 0.918, "500 K": 0.961, "600 K": 0.988}}, "dielectric_response": {"method": "Perturbation theory in r²SCAN+rVV10 by our DFT code, on a shifted 2×2×2 mesh, with the ions' part from the harmonic modes at Γ. One soft mode can dominate that part in a cell.", "known_error": "These weren't themselves checked against measurements. In 356 oxide cells both constants were a median 2% above those of a method in VASP, whose static constant erred by about 25% against measured oxides. That one was 1.6 to 1.8 times too high for five of nine films with much La or Zr, and only 0.4 to 0.6 of the four highest measured constants, those of Nb₂O₅, SrTa₂O₆, LaLuO₃ and a bismuth borate.", "electronic_dielectric_constant": 2.39, "static_dielectric_constant": 7.47, "mean_born_charges_e": {"Al": 2.48, "K": 1.17, "O": -1.71, "Si": 2.98, "Sr": 2.38}}, "run_times": ["r²SCAN+rVV10 relaxation, perturbation theory with a field and Allen–Feldman sums in our DFT code (99 atoms): 473 s on 16 vCPUs (AMD EPYC)."]}